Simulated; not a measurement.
{"material": "amorphous Hf₀.₇P₀.₃O₂.₁₅ on GaN", "family": "amorphous insulators on GaN and silicon carbide", "design": {"channel": "GaN", "host": "Hf", "guest": "P", "share": 0.3, "nitrogen": 0}, "what": "one periodic stack of amorphous Hf₀.₇P₀.₃O₂.₁₅ and GaN(0001), with two interfaces", "formula": "Ga120Hf24H18N120O82P10", "method": "Quenched from the melt with the learned potential PET-MAD, and partly relaxed in r²SCAN with the channel's inner planes held. The barriers use this stack's line-up, HSE06 edges for the channel, and dielectric-dependent PBE0 edges for the vibrating glass. The channel is two mirrored halves, whose backs are capped with hydrogen and face each other across a gap.", "check_against_measurements": {"summary": "Barriers for holes were compared with 18 photoemission values from three groups, mostly of simple oxides on GaN. A change of insulator within one group's values was 0.63 eV off, against 1.03 eV for predicting no change, but among the metal oxides alone it was hardly better than predicting no change. Barriers for electrons failed the same check (1.6 eV off, no better than no change), and oxynitrides, the interface's own dipole and the other properties are unchecked.", "properties": {"barrier for holes": {"bar": "missed, with an error in a change of 0.63 eV, where 0.5 was allowed and predicting no change gives 1.03", "least_change_taken_as_resolved": "0.65 eV"}}, "failed": {"barrier for electrons": "an error in a change of 1.63 eV, against a bar of 0.50 and 1.60 for predicting no change"}}, "known_limit": "Against 12 measured cases on GaN and SiC, ten of this method's conduction edges were within about 0.8 eV, as often high as low. MgO's was about 3 eV too low, and that of an oxide of Al and Ti 1.5 eV too high. So a change in the barrier for electrons between insulators was no better than predicting none.", "caveats": ["By our own rule, a cell is partly crystallised if its cations' strongest Bragg peak is over half a perfect crystal's. Glassy ones have 0.15 to 0.4 of it, and some lie between.", "The hybrid's gaps of these glasses can miss those of real films by about 2 eV either way. Silica's is 9.9 eV against a measured 8.9 (Afanas'ev and Stesmans, 2000), and MgO's barriers on GaN are 2.3 eV for holes and 0.1 for electrons, against a measured 1.2 and 2.8 (Supardan and colleagues, 2019)."], "against_photoemission": "This very pair wasn't compared. In the check's HfO₂ on GaN, the barrier for holes is 0.31 eV above the median of 2 series of measurements (whose values span 1.3 eV). This design may miss by another amount.", "quench_ps": 13.8, "partly_crystallised": false, "strongest_bragg_peak_of_the_cations": 0.332, "barriers_ev": {"electrons": 2.467, "holes": 1.596}, "r2scan_gap_at_one_k_point_ev": 1.836, "largest_force_left_ev_angstrom": 0.086, "structure_from_learned_potential": {"lattice_angstrom": [[9.567, 5.524, 0.0], [-9.567, 5.524, 0.0], [0.0, 0.0, 46.747]], "sites_fractional": [["Ga", 0.0014, 0.5044, 0.5995], ["Ga", 0.1691, 0.8421, 0.6006], ["Ga", 0.9889, 0.9903, 0.6015], ["Ga", 0.1533, 0.3226, 0.6056], ["Ga", 0.3354, 0.6609, 0.6003], ["Ga", 0.3357, 0.1656, 0.5999], ["Ga", 0.5007, 0.4983, 0.5987], ["Ga", 0.6644, 0.8362, 0.597], ["Ga", 0.5034, 0.9981, 0.5998], ["Ga", 0.6709, 0.3301, 0.6014], ["Ga", 0.8319, 0.665, 0.5995], ["Ga", 0.8529, 0.171, 0.6009], ["N", 0.1716, 0.6734, 0.5885], ["N", 0.3368, 0.0017, 0.5858], ["N", 0.163, 0.1607, 0.5895], ["N", 0.3275, 0.4897, 0.587], ["N", 0.4948, 0.8288, 0.5854], ["N", 0.5031, 0.3315, 0.587], ["N", 0.665, 0.6675, 0.586], ["N", 0.8343, 0.0007, 0.5848], ["N", 0.6775, 0.1661, 0.5879], ["N", 0.8329, 0.4972, 0.586], ["N", 0.9988, 0.8306, 0.5862], ["N", 0.0064, 0.3433, 0.5857], ["Ga", 0.1676, 0.668, 0.5455], ["Ga", 0.3336, 0.0, 0.5446], ["Ga", 0.1656, 0.1665, 0.5462], ["Ga", 0.3312, 0.4975, 0.5454], ["Ga", 0.4987, 0.8326, 0.5442], ["Ga", 0.5007, 0.3328, 0.5449], ["Ga", 0.6666, 0.6667, 0.5443], ["Ga", 0.8343, 0.001, 0.544], ["Ga", 0.6692, 0.167, 0.5456], ["Ga", 0.8333, 0.4991, 0.5447], ["Ga", 0.9998, 0.8333, 0.5448], ["Ga", 0.0015, 0.3347, 0.5448], ["N", 0.0, 0.5, 0.5309], ["N", 0.1667, 0.8333, 0.5309], ["N", 0.0, 0.0, 0.5309], ["N", 0.1667, 0.3333, 0.5309], ["N", 0.3333, 0.6667, 0.5309], ["N", 0.3333, 0.1667, 0.5309], ["N", 0.5, 0.5, 0.5309], ["N", 0.6667, 0.8333, 0.5309], ["N", 0.5, 0.0, 0.5309], ["N", 0.6667, 0.3333, 0.5309], ["N", 0.8333, 0.6667, 0.5309], ["N", 0.8333, 0.1667, 0.5309], ["Ga", 0.0, 0.5, 0.4891], ["Ga", 0.1667, 0.8333, 0.4891], ["Ga", 0.0, 0.0, 0.4891], ["Ga", 0.1667, 0.3333, 0.4891], ["Ga", 0.3333, 0.6667, 0.4891], ["Ga", 0.3333, 0.1667, 0.4891], ["Ga", 0.5, 0.5, 0.4891], ["Ga", 0.6667, 0.8333, 0.4891], ["Ga", 0.5, 0.0, 0.4891], ["Ga", 0.6667, 0.3333, 0.4891], ["Ga", 0.8333, 0.6667, 0.4891], ["Ga", 0.8333, 0.1667, 0.4891], ["N", 0.1667, 0.6667, 0.4754], ["N", 0.3333, 1.0, 0.4754], ["N", 0.1667, 0.1667, 0.4754], ["N", 0.3333, 0.5, 0.4754], ["N", 0.5, 0.8333, 0.4754], ["N", 0.5, 0.3333, 0.4754], ["N", 0.6667, 0.6667, 0.4754], ["N", 0.8333, 1.0, 0.4754], ["N", 0.6667, 0.1667, 0.4754], ["N", 0.8333, 0.5, 0.4754], ["N", 0.0, 0.8333, 0.4754], ["N", 1.0, 0.3333, 0.4754], ["Ga", 0.1667, 0.6667, 0.4335], ["Ga", 0.3333, 1.0, 0.4335], ["Ga", 0.1667, 0.1667, 0.4335], ["Ga", 0.3333, 0.5, 0.4335], ["Ga", 0.5, 0.8333, 0.4335], ["Ga", 0.5, 0.3333, 0.4335], ["Ga", 0.6667, 0.6667, 0.4335], ["Ga", 0.8333, 1.0, 0.4335], ["Ga", 0.6667, 0.1667, 0.4335], ["Ga", 0.8333, 0.5, 0.4335], ["Ga", 0.0, 0.8333, 0.4335], ["Ga", 1.0, 0.3333, 0.4335], ["N", 0.0, 0.5, 0.4198], ["N", 0.1667, 0.8333, 0.4198], ["N", 0.0, 0.0, 0.4198], ["N", 0.1667, 0.3333, 0.4198], ["N", 0.3333, 0.6667, 0.4198], ["N", 0.3333, 0.1667, 0.4198], ["N", 0.5, 0.5, 0.4198], ["N", 0.6667, 0.8333, 0.4198], ["N", 0.5, 0.0, 0.4198], ["N", 0.6667, 0.3333, 0.4198], ["N", 0.8333, 0.6667, 0.4198], ["N", 0.8333, 0.1667, 0.4198], ["Ga", 0.0, 0.5, 0.378], ["Ga", 0.1667, 0.8333, 0.378], ["Ga", 0.0, 0.0, 0.378], ["Ga", 0.1667, 0.3333, 0.378], ["Ga", 0.3333, 0.6667, 0.378], ["Ga", 0.3333, 0.1667, 0.378], ["Ga", 0.5, 0.5, 0.378], ["Ga", 0.6667, 0.8333, 0.378], ["Ga", 0.5, 0.0, 0.378], ["Ga", 0.6667, 0.3333, 0.378], ["Ga", 0.8333, 0.6667, 0.378], ["Ga", 0.8333, 0.1667, 0.378], ["N", 0.1667, 0.6667, 0.3643], ["N", 0.3333, 1.0, 0.3643], ["N", 0.1667, 0.1667, 0.3643], ["N", 0.3333, 0.5, 0.3643], ["N", 0.5, 0.8333, 0.3643], ["N", 0.5, 0.3333, 0.3643], ["N", 0.6667, 0.6667, 0.3643], ["N", 0.8333, 1.0, 0.3643], ["N", 0.6667, 0.1667, 0.3643], ["N", 0.8333, 0.5, 0.3643], ["N", 0.0, 0.8333, 0.3643], ["N", 1.0, 0.3333, 0.3643], ["H", 0.3333, 1.0, 0.3425], ["H", 0.1667, 0.1667, 0.3425], ["H", 0.3333, 0.5, 0.3425], ["H", 0.5, 0.8333, 0.3425], ["H", 0.6667, 0.6667, 0.3425], ["H", 0.6667, 0.1667, 0.3425], ["H", 0.8333, 0.5, 0.3425], ["H", 0.0, 0.8333, 0.3425], ["H", 1.0, 0.3333, 0.3425], ["Ga", 0.0087, 0.5057, 0.0003], ["Ga", 0.1656, 0.8377, 0.0035], ["Ga", 0.0006, 0.998, 0.0004], ["Ga", 0.1666, 0.3298, 0.9983], ["Ga", 0.3356, 0.6718, 0.0022], ["Ga", 0.3349, 0.1656, 0.0019], ["Ga", 0.4992, 0.4981, 0.0003], ["Ga", 0.6708, 0.8332, 0.9995], ["Ga", 0.4982, 0.0023, 0.0018], ["Ga", 0.6674, 0.3332, 0.0002], ["Ga", 0.8334, 0.6625, 0.9992], ["Ga", 0.8274, 0.1567, 0.0004], ["N", 0.1674, 0.669, 0.0152], ["N", 0.3345, 0.0016, 0.0165], ["N", 0.1674, 0.1671, 0.0138], ["N", 0.3315, 0.5, 0.0127], ["N", 0.5054, 0.8366, 0.0133], ["N", 0.5031, 0.3348, 0.0141], ["N", 0.6666, 0.6634, 0.0133], ["N", 0.8334, 0.9968, 0.0151], ["N", 0.668, 0.1687, 0.0144], ["N", 0.8383, 0.4985, 0.0128], ["N", 0.9922, 0.8285, 0.0146], ["N", 0.999, 0.3314, 0.011], ["Ga", 0.1665, 0.6669, 0.0565], ["Ga", 0.334, 0.0007, 0.057], ["Ga", 0.1664, 0.1666, 0.0555], ["Ga", 0.3331, 0.4994, 0.0553], ["Ga", 0.5019, 0.8344, 0.0555], ["Ga", 0.5008, 0.3337, 0.0558], ["Ga", 0.6671, 0.6666, 0.0552], ["Ga", 0.8332, 0.9991, 0.0559], ["Ga", 0.6671, 0.1672, 0.0558], ["Ga", 0.8341, 0.5002, 0.0553], ["Ga", 0.9979, 0.8327, 0.0559], ["Ga", 0.9999, 0.3327, 0.0547], ["N", 0.0, 0.5, 0.0692], ["N", 0.1667, 0.8333, 0.0692], ["N", 0.0, 0.0, 0.0692], ["N", 0.1667, 0.3333, 0.0692], ["N", 0.3333, 0.6667, 0.0692], ["N", 0.3333, 0.1667, 0.0692], ["N", 0.5, 0.5, 0.0692], ["N", 0.6667, 0.8333, 0.0692], ["N", 0.5, 0.0, 0.0692], ["N", 0.6667, 0.3333, 0.0692], ["N", 0.8333, 0.6667, 0.0692], ["N", 0.8333, 0.1667, 0.0692], ["Ga", 0.0, 0.5, 0.1111], ["Ga", 0.1667, 0.8333, 0.1111], ["Ga", 0.0, 0.0, 0.1111], ["Ga", 0.1667, 0.3333, 0.1111], ["Ga", 0.3333, 0.6667, 0.1111], ["Ga", 0.3333, 0.1667, 0.1111], ["Ga", 0.5, 0.5, 0.1111], ["Ga", 0.6667, 0.8333, 0.1111], ["Ga", 0.5, 0.0, 0.1111], ["Ga", 0.6667, 0.3333, 0.1111], ["Ga", 0.8333, 0.6667, 0.1111], ["Ga", 0.8333, 0.1667, 0.1111], ["N", 0.1667, 0.6667, 0.1248], ["N", 0.3333, 1.0, 0.1248], ["N", 0.1667, 0.1667, 0.1248], ["N", 0.3333, 0.5, 0.1248], ["N", 0.5, 0.8333, 0.1248], ["N", 0.5, 0.3333, 0.1248], ["N", 0.6667, 0.6667, 0.1248], ["N", 0.8333, 1.0, 0.1248], ["N", 0.6667, 0.1667, 0.1248], ["N", 0.8333, 0.5, 0.1248], ["N", 0.0, 0.8333, 0.1248], ["N", 1.0, 0.3333, 0.1248], ["Ga", 0.1667, 0.6667, 0.1667], ["Ga", 0.3333, 1.0, 0.1667], ["Ga", 0.1667, 0.1667, 0.1667], ["Ga", 0.3333, 0.5, 0.1667], ["Ga", 0.5, 0.8333, 0.1667], ["Ga", 0.5, 0.3333, 0.1667], ["Ga", 0.6667, 0.6667, 0.1667], ["Ga", 0.8333, 1.0, 0.1667], ["Ga", 0.6667, 0.1667, 0.1667], ["Ga", 0.8333, 0.5, 0.1667], ["Ga", 0.0, 0.8333, 0.1667], ["Ga", 1.0, 0.3333, 0.1667], ["N", 0.0, 0.5, 0.1804], ["N", 0.1667, 0.8333, 0.1804], ["N", 0.0, 0.0, 0.1804], ["N", 0.1667, 0.3333, 0.1804], ["N", 0.3333, 0.6667, 0.1804], ["N", 0.3333, 0.1667, 0.1804], ["N", 0.5, 0.5, 0.1804], ["N", 0.6667, 0.8333, 0.1804], ["N", 0.5, 0.0, 0.1804], ["N", 0.6667, 0.3333, 0.1804], ["N", 0.8333, 0.6667, 0.1804], ["N", 0.8333, 0.1667, 0.1804], ["Ga", 0.0, 0.5, 0.2222], ["Ga", 0.1667, 0.8333, 0.2222], ["Ga", 0.0, 0.0, 0.2222], ["Ga", 0.1667, 0.3333, 0.2222], ["Ga", 0.3333, 0.6667, 0.2222], ["Ga", 0.3333, 0.1667, 0.2222], ["Ga", 0.5, 0.5, 0.2222], ["Ga", 0.6667, 0.8333, 0.2222], ["Ga", 0.5, 0.0, 0.2222], ["Ga", 0.6667, 0.3333, 0.2222], ["Ga", 0.8333, 0.6667, 0.2222], ["Ga", 0.8333, 0.1667, 0.2222], ["N", 0.1667, 0.6667, 0.2359], ["N", 0.3333, 1.0, 0.2359], ["N", 0.1667, 0.1667, 0.2359], ["N", 0.3333, 0.5, 0.2359], ["N", 0.5, 0.8333, 0.2359], ["N", 0.5, 0.3333, 0.2359], ["N", 0.6667, 0.6667, 0.2359], ["N", 0.8333, 1.0, 0.2359], ["N", 0.6667, 0.1667, 0.2359], ["N", 0.8333, 0.5, 0.2359], ["N", 0.0, 0.8333, 0.2359], ["N", 1.0, 0.3333, 0.2359], ["H", 0.3333, 1.0, 0.2577], ["H", 0.1667, 0.1667, 0.2577], ["H", 0.3333, 0.5, 0.2577], ["H", 0.5, 0.8333, 0.2577], ["H", 0.6667, 0.6667, 0.2577], ["H", 0.6667, 0.1667, 0.2577], ["H", 0.8333, 0.5, 0.2577], ["H", 0.0, 0.8333, 0.2577], ["H", 1.0, 0.3333, 0.2577], ["O", 0.4813, 0.0396, 0.9638], ["O", 0.2139, 0.7843, 0.9243], ["O", 0.1641, 0.3005, 0.7636], ["P", 0.7793, 0.8874, 0.6545], ["Hf", 0.8867, 0.7607, 0.878], ["P", 0.2116, 0.6679, 0.9415], ["O", 0.5135, 0.5293, 0.7467], ["O", 0.3894, 0.1935, 0.7384], ["Hf", 0.5901, 0.6911, 0.7103], ["O", 0.2359, 0.3748, 0.6463], ["O", 0.5694, 0.0309, 0.8653], ["O", 0.3007, 0.1757, 0.8585], ["Hf", 0.721, 0.2505, 0.8608], ["Hf", 0.1442, 0.1401, 0.8821], ["O", 0.2257, 0.5792, 0.732], ["O", 0.6721, 0.6272, 0.7917], ["O", 0.6309, 0.1052, 0.6961], ["P", 0.5257, 0.5288, 0.7799], ["O", 0.9361, 0.3683, 0.7538], ["O", 0.3459, 0.1861, 0.9626], ["O", 0.4354, 0.4766, 0.8537], ["O", 0.0618, 0.5737, 0.9573], ["O", 0.0366, 0.4016, 0.6847], ["O", 0.5899, 0.3209, 0.8476], ["Hf", 0.5744, 0.4593, 0.8763], ["O", 0.7248, 0.8578, 0.7308], ["O", 0.1645, 0.8948, 0.9677], ["Hf", 0.6583, 0.1543, 0.9395], ["Hf", 0.0512, 0.2056, 0.6746], ["Hf", 0.2914, 0.7511, 0.7119], ["O", 0.8003, 0.618, 0.6364], ["O", 0.8748, 0.4974, 0.6823], ["O", 0.9697, 0.1222, 0.7933], ["O", 0.8128, 0.6163, 0.9594], ["O", 0.1772, 0.3379, 0.958], ["O", 0.4907, 0.3322, 0.9091], ["Hf", 0.6655, 0.6454, 0.9361], ["P", 0.0247, 0.5479, 0.8718], ["Hf", 0.7395, 0.0317, 0.715], ["O", 0.9004, 0.8992, 0.6367], ["O", 0.017, 0.5067, 0.6391], ["O", 0.6826, 0.8036, 0.9599], ["Hf", 0.7872, 0.0914, 0.804], ["O", 0.1532, 0.8938, 0.6387], ["Hf", 0.3506, 0.3268, 0.9347], ["O", 0.1249, 0.0662, 0.67], ["O", 0.4861, 0.3776, 0.7875], ["O", 0.2726, 0.8671, 0.7416], ["O", 0.7628, 0.5629, 0.9047], ["O", 0.5195, 0.5876, 0.9047], ["O", 0.6547, 0.3145, 0.6411], ["O", 0.3248, 0.722, 0.9646], ["O", 0.1974, 0.3056, 0.7035], ["P", 0.0155, 0.5181, 0.6715], ["O", 0.7103, 0.7579, 0.6737], ["O", 0.2163, 0.0979, 0.9163], ["O", 0.6949, 0.3316, 0.7477], ["Hf", 0.3645, 0.5934, 0.879], ["O", 0.0237, 0.6869, 0.872], ["O", 0.6793, 0.8938, 0.8112], ["O", 0.9003, 0.4417, 0.8543], ["O", 0.6664, 0.8843, 0.6352], ["O", 0.8886, 0.3142, 0.9444], ["O", 0.6785, 0.3314, 0.9598], ["O", 0.7232, 0.2881, 0.9032], ["Hf", 0.3996, 0.2386, 0.8217], ["O", 0.2326, 0.3508, 0.9], ["P", 0.5319, 0.9555, 0.8938], ["Hf", 0.7018, 0.4916, 0.6663], ["O", 0.4961, 0.4921, 0.9601], ["O", 0.5402, 0.3096, 0.6886], ["O", 0.4436, 0.8001, 0.8967], ["O", 0.8345, 0.0148, 0.6751], ["P", 0.1201, 0.1763, 0.7831], ["P", 0.2262, 0.0226, 0.658], ["O", 0.3648, 0.6353, 0.6392], ["O", 0.7518, 0.0729, 0.9646], ["O", 0.6718, 0.0042, 0.9115], ["O", 0.8187, 0.8201, 0.913], ["Hf", 0.2995, 0.9995, 0.9394], ["O", 1.0, 0.9548, 0.8677], ["O", 0.4122, 0.5469, 0.6844], ["O", 0.2126, 0.2209, 0.8097], ["O", 0.4693, 0.0321, 0.9118], ["O", 0.9772, 0.1543, 0.9097], ["O", 0.7331, 0.1192, 0.756], ["O", 0.1212, 0.051, 0.7688], ["O", 0.9837, 0.1983, 0.6315], ["Hf", 0.8396, 0.9895, 0.9354], ["O", 0.4901, 0.8075, 0.7075], ["O", 0.9927, 0.4893, 0.9034], ["O", 0.2368, 0.567, 0.9226], ["O", 0.8202, 0.1659, 0.8423], ["O", 0.3426, 0.1499, 0.6404], ["Hf", 0.1055, 0.3734, 0.7291], ["O", 0.4531, 0.7178, 0.8478], ["P", 0.3758, 0.5146, 0.6532], ["Hf", 0.2892, 0.0309, 0.7605], ["Hf", 0.0671, 0.352, 0.9249], ["O", 0.4962, 0.0018, 0.6377], ["O", 0.7163, 0.6671, 0.8547], ["Hf", 0.5566, 0.3694, 0.7281], ["O", 0.6701, 0.5562, 0.7059], ["O", 0.1645, 0.5597, 0.8648], ["O", 0.1345, 0.6605, 0.6819], ["O", 0.978, 0.017, 0.9627], ["O", 0.3759, 0.0811, 0.7991], ["O", 0.4976, 0.4981, 0.6396], ["O", 0.7622, 0.2678, 0.7951], ["Hf", 0.8398, 0.4704, 0.9336], ["Hf", 0.5247, 0.1362, 0.6668], ["O", 0.435, 0.5773, 0.7953], ["P", 0.7846, 0.2798, 0.7622], ["Hf", 0.5903, 0.7027, 0.8248], ["O", 0.9385, 0.1795, 0.7141], ["O", 0.3127, 0.0029, 0.6816]]}, "structure_after_r2scan": {"lattice_angstrom": [[9.567, 5.524, 0.0], [-9.567, 5.524, 0.0], [0.0, 0.0, 46.747]], "sites_fractional": [["Ga", 0.0021, 0.5048, 0.5993], ["Ga", 0.1694, 0.8423, 0.6001], ["Ga", 0.9886, 0.9905, 0.6012], ["Ga", 0.1547, 0.3236, 0.6051], ["Ga", 0.3355, 0.6614, 0.6], ["Ga", 0.3358, 0.1659, 0.5996], ["Ga", 0.5011, 0.4989, 0.5985], ["Ga", 0.6646, 0.8359, 0.5969], ["Ga", 0.504, 0.9991, 0.5996], ["Ga", 0.6714, 0.3312, 0.6013], ["Ga", 0.8324, 0.6651, 0.5993], ["Ga", 0.8526, 0.1716, 0.6008], ["N", 0.172, 0.6738, 0.5882], ["N", 0.3373, 0.0023, 0.5856], ["N", 0.1629, 0.1609, 0.5893], ["N", 0.3281, 0.4905, 0.5868], ["N", 0.4954, 0.8295, 0.5854], ["N", 0.5034, 0.3321, 0.5869], ["N", 0.6654, 0.6677, 0.5858], ["N", 0.8339, 0.0008, 0.5848], ["N", 0.6778, 0.1673, 0.5878], ["N", 0.8337, 0.4975, 0.5859], ["N", 0.9992, 0.8311, 0.586], ["N", 0.0073, 0.3437, 0.5856], ["Ga", 0.1677, 0.6681, 0.5454], ["Ga", 0.3338, 0.0001, 0.5445], ["Ga", 0.1656, 0.1665, 0.5461], ["Ga", 0.3314, 0.4977, 0.5453], ["Ga", 0.4987, 0.8328, 0.5442], ["Ga", 0.5008, 0.333, 0.5449], ["Ga", 0.6667, 0.6668, 0.5443], ["Ga", 0.8341, 0.0011, 0.544], ["Ga", 0.6693, 0.1673, 0.5456], ["Ga", 0.8332, 0.499, 0.5447], ["Ga", 0.9998, 0.8333, 0.5447], ["Ga", 0.0015, 0.3348, 0.5447], ["N", 0.0, 0.5, 0.5309], ["N", 0.1667, 0.8333, 0.5309], ["N", 0.0, 0.0, 0.5309], ["N", 0.1667, 0.3333, 0.5309], ["N", 0.3333, 0.6667, 0.5309], ["N", 0.3333, 0.1667, 0.5309], ["N", 0.5, 0.5, 0.5309], ["N", 0.6667, 0.8333, 0.5309], ["N", 0.5, 0.0, 0.5309], ["N", 0.6667, 0.3333, 0.5309], ["N", 0.8333, 0.6667, 0.5309], ["N", 0.8333, 0.1667, 0.5309], ["Ga", 0.0, 0.5, 0.4891], ["Ga", 0.1667, 0.8333, 0.4891], ["Ga", 0.0, 0.0, 0.4891], ["Ga", 0.1667, 0.3333, 0.4891], ["Ga", 0.3333, 0.6667, 0.4891], ["Ga", 0.3333, 0.1667, 0.4891], ["Ga", 0.5, 0.5, 0.4891], ["Ga", 0.6667, 0.8333, 0.4891], ["Ga", 0.5, 0.0, 0.4891], ["Ga", 0.6667, 0.3333, 0.4891], ["Ga", 0.8333, 0.6667, 0.4891], ["Ga", 0.8333, 0.1667, 0.4891], ["N", 0.1667, 0.6667, 0.4754], ["N", 0.3333, 1.0, 0.4754], ["N", 0.1667, 0.1667, 0.4754], ["N", 0.3333, 0.5, 0.4754], ["N", 0.5, 0.8333, 0.4754], ["N", 0.5, 0.3333, 0.4754], ["N", 0.6667, 0.6667, 0.4754], ["N", 0.8333, 1.0, 0.4754], ["N", 0.6667, 0.1667, 0.4754], ["N", 0.8333, 0.5, 0.4754], ["N", 0.0, 0.8333, 0.4754], ["N", 1.0, 0.3333, 0.4754], ["Ga", 0.1667, 0.6667, 0.4335], ["Ga", 0.3333, 1.0, 0.4335], ["Ga", 0.1667, 0.1667, 0.4335], ["Ga", 0.3333, 0.5, 0.4335], ["Ga", 0.5, 0.8333, 0.4335], ["Ga", 0.5, 0.3333, 0.4335], ["Ga", 0.6667, 0.6667, 0.4335], ["Ga", 0.8333, 1.0, 0.4335], ["Ga", 0.6667, 0.1667, 0.4335], ["Ga", 0.8333, 0.5, 0.4335], ["Ga", 0.0, 0.8333, 0.4335], ["Ga", 1.0, 0.3333, 0.4335], ["N", 0.0, 0.5, 0.4198], ["N", 0.1667, 0.8333, 0.4198], ["N", 0.0, 0.0, 0.4198], ["N", 0.1667, 0.3333, 0.4198], ["N", 0.3333, 0.6667, 0.4198], ["N", 0.3333, 0.1667, 0.4198], ["N", 0.5, 0.5, 0.4198], ["N", 0.6667, 0.8333, 0.4198], ["N", 0.5, 0.0, 0.4198], ["N", 0.6667, 0.3333, 0.4198], ["N", 0.8333, 0.6667, 0.4198], ["N", 0.8333, 0.1667, 0.4198], ["Ga", 0.0, 0.5, 0.378], ["Ga", 0.1667, 0.8333, 0.378], ["Ga", 0.0, 0.0, 0.378], ["Ga", 0.1667, 0.3333, 0.378], ["Ga", 0.3333, 0.6667, 0.378], ["Ga", 0.3333, 0.1667, 0.378], ["Ga", 0.5, 0.5, 0.378], ["Ga", 0.6667, 0.8333, 0.378], ["Ga", 0.5, 0.0, 0.378], ["Ga", 0.6667, 0.3333, 0.378], ["Ga", 0.8333, 0.6667, 0.378], ["Ga", 0.8333, 0.1667, 0.378], ["N", 0.1667, 0.6667, 0.3643], ["N", 0.3333, 1.0, 0.3643], ["N", 0.1667, 0.1667, 0.3643], ["N", 0.3333, 0.5, 0.3643], ["N", 0.5, 0.8333, 0.3643], ["N", 0.5, 0.3333, 0.3643], ["N", 0.6667, 0.6667, 0.3643], ["N", 0.8333, 1.0, 0.3643], ["N", 0.6667, 0.1667, 0.3643], ["N", 0.8333, 0.5, 0.3643], ["N", 0.0, 0.8333, 0.3643], ["N", 1.0, 0.3333, 0.3643], ["H", 0.3333, 1.0, 0.3425], ["H", 0.1667, 0.1667, 0.3425], ["H", 0.3333, 0.5, 0.3425], ["H", 0.5, 0.8333, 0.3425], ["H", 0.6667, 0.6667, 0.3425], ["H", 0.6667, 0.1667, 0.3425], ["H", 0.8333, 0.5, 0.3425], ["H", 0.0, 0.8333, 0.3425], ["H", 1.0, 0.3333, 0.3425], ["Ga", 0.0074, 0.5066, 0.9998], ["Ga", 0.1632, 0.838, 0.0032], ["Ga", 0.9994, 0.9983, 0.9996], ["Ga", 0.1646, 0.3306, 0.9983], ["Ga", 0.3339, 0.6727, 0.0018], ["Ga", 0.3339, 0.1666, 0.0016], ["Ga", 0.4972, 0.4991, 0.9997], ["Ga", 0.6689, 0.8338, 0.999], ["Ga", 0.4962, 0.0025, 0.0013], ["Ga", 0.6657, 0.3339, 0.9998], ["Ga", 0.8308, 0.6627, 0.9985], ["Ga", 0.8256, 0.1574, 0.0], ["N", 0.1662, 0.6699, 0.015], ["N", 0.3328, 0.0023, 0.0162], ["N", 0.166, 0.1676, 0.0135], ["N", 0.3298, 0.5009, 0.0126], ["N", 0.5038, 0.8371, 0.0132], ["N", 0.5019, 0.3362, 0.0139], ["N", 0.6649, 0.664, 0.013], ["N", 0.8322, 0.9974, 0.0147], ["N", 0.6661, 0.1691, 0.0141], ["N", 0.837, 0.4993, 0.0125], ["N", 0.9899, 0.8286, 0.0144], ["N", 0.9972, 0.3321, 0.011], ["Ga", 0.1663, 0.667, 0.0564], ["Ga", 0.3338, 0.0008, 0.0568], ["Ga", 0.1661, 0.1665, 0.0553], ["Ga", 0.3329, 0.4996, 0.0551], ["Ga", 0.5017, 0.8346, 0.0554], ["Ga", 0.5006, 0.3339, 0.0556], ["Ga", 0.667, 0.6666, 0.055], ["Ga", 0.8331, 0.9992, 0.0556], ["Ga", 0.6668, 0.1673, 0.0556], ["Ga", 0.8339, 0.5003, 0.055], ["Ga", 0.9975, 0.8327, 0.0557], ["Ga", 0.9996, 0.3328, 0.0547], ["N", 0.0, 0.5, 0.0692], ["N", 0.1667, 0.8333, 0.0692], ["N", 0.0, 0.0, 0.0692], ["N", 0.1667, 0.3333, 0.0692], ["N", 0.3333, 0.6667, 0.0692], ["N", 0.3333, 0.1667, 0.0692], ["N", 0.5, 0.5, 0.0692], ["N", 0.6667, 0.8333, 0.0692], ["N", 0.5, 0.0, 0.0692], ["N", 0.6667, 0.3333, 0.0692], ["N", 0.8333, 0.6667, 0.0692], ["N", 0.8333, 0.1667, 0.0692], ["Ga", 0.0, 0.5, 0.1111], ["Ga", 0.1667, 0.8333, 0.1111], ["Ga", 0.0, 0.0, 0.1111], ["Ga", 0.1667, 0.3333, 0.1111], ["Ga", 0.3333, 0.6667, 0.1111], ["Ga", 0.3333, 0.1667, 0.1111], ["Ga", 0.5, 0.5, 0.1111], ["Ga", 0.6667, 0.8333, 0.1111], ["Ga", 0.5, 0.0, 0.1111], ["Ga", 0.6667, 0.3333, 0.1111], ["Ga", 0.8333, 0.6667, 0.1111], ["Ga", 0.8333, 0.1667, 0.1111], ["N", 0.1667, 0.6667, 0.1248], ["N", 0.3333, 1.0, 0.1248], ["N", 0.1667, 0.1667, 0.1248], ["N", 0.3333, 0.5, 0.1248], ["N", 0.5, 0.8333, 0.1248], ["N", 0.5, 0.3333, 0.1248], ["N", 0.6667, 0.6667, 0.1248], ["N", 0.8333, 1.0, 0.1248], ["N", 0.6667, 0.1667, 0.1248], ["N", 0.8333, 0.5, 0.1248], ["N", 0.0, 0.8333, 0.1248], ["N", 1.0, 0.3333, 0.1248], ["Ga", 0.1667, 0.6667, 0.1667], ["Ga", 0.3333, 1.0, 0.1667], ["Ga", 0.1667, 0.1667, 0.1667], ["Ga", 0.3333, 0.5, 0.1667], ["Ga", 0.5, 0.8333, 0.1667], ["Ga", 0.5, 0.3333, 0.1667], ["Ga", 0.6667, 0.6667, 0.1667], ["Ga", 0.8333, 1.0, 0.1667], ["Ga", 0.6667, 0.1667, 0.1667], ["Ga", 0.8333, 0.5, 0.1667], ["Ga", 0.0, 0.8333, 0.1667], ["Ga", 1.0, 0.3333, 0.1667], ["N", 0.0, 0.5, 0.1804], ["N", 0.1667, 0.8333, 0.1804], ["N", 0.0, 0.0, 0.1804], ["N", 0.1667, 0.3333, 0.1804], ["N", 0.3333, 0.6667, 0.1804], ["N", 0.3333, 0.1667, 0.1804], ["N", 0.5, 0.5, 0.1804], ["N", 0.6667, 0.8333, 0.1804], ["N", 0.5, 0.0, 0.1804], ["N", 0.6667, 0.3333, 0.1804], ["N", 0.8333, 0.6667, 0.1804], ["N", 0.8333, 0.1667, 0.1804], ["Ga", 0.0, 0.5, 0.2222], ["Ga", 0.1667, 0.8333, 0.2222], ["Ga", 0.0, 0.0, 0.2222], ["Ga", 0.1667, 0.3333, 0.2222], ["Ga", 0.3333, 0.6667, 0.2222], ["Ga", 0.3333, 0.1667, 0.2222], ["Ga", 0.5, 0.5, 0.2222], ["Ga", 0.6667, 0.8333, 0.2222], ["Ga", 0.5, 0.0, 0.2222], ["Ga", 0.6667, 0.3333, 0.2222], ["Ga", 0.8333, 0.6667, 0.2222], ["Ga", 0.8333, 0.1667, 0.2222], ["N", 0.1667, 0.6667, 0.2359], ["N", 0.3333, 1.0, 0.2359], ["N", 0.1667, 0.1667, 0.2359], ["N", 0.3333, 0.5, 0.2359], ["N", 0.5, 0.8333, 0.2359], ["N", 0.5, 0.3333, 0.2359], ["N", 0.6667, 0.6667, 0.2359], ["N", 0.8333, 1.0, 0.2359], ["N", 0.6667, 0.1667, 0.2359], ["N", 0.8333, 0.5, 0.2359], ["N", 0.0, 0.8333, 0.2359], ["N", 1.0, 0.3333, 0.2359], ["H", 0.3333, 1.0, 0.2577], ["H", 0.1667, 0.1667, 0.2577], ["H", 0.3333, 0.5, 0.2577], ["H", 0.5, 0.8333, 0.2577], ["H", 0.6667, 0.6667, 0.2577], ["H", 0.6667, 0.1667, 0.2577], ["H", 0.8333, 0.5, 0.2577], ["H", 0.0, 0.8333, 0.2577], ["H", 1.0, 0.3333, 0.2577], ["O", 0.4775, 0.0388, 0.9635], ["O", 0.2116, 0.7864, 0.9245], ["O", 0.1533, 0.2976, 0.7635], ["P", 0.7786, 0.8833, 0.6544], ["Hf", 0.8795, 0.764, 0.8774], ["P", 0.2092, 0.6695, 0.9416], ["O", 0.5047, 0.5295, 0.7462], ["O", 0.3828, 0.1907, 0.7383], ["Hf", 0.5898, 0.6915, 0.7104], ["O", 0.2362, 0.3755, 0.6459], ["O", 0.5623, 0.0356, 0.8649], ["O", 0.2941, 0.1758, 0.8586], ["Hf", 0.7131, 0.2542, 0.8604], ["Hf", 0.1401, 0.143, 0.8822], ["O", 0.2303, 0.5812, 0.7306], ["O", 0.6637, 0.6295, 0.7908], ["O", 0.6329, 0.1086, 0.6954], ["P", 0.5166, 0.5312, 0.7794], ["O", 0.9319, 0.372, 0.7518], ["O", 0.345, 0.1876, 0.9624], ["O", 0.4258, 0.4776, 0.8529], ["O", 0.0604, 0.5747, 0.9573], ["O", 0.0394, 0.4063, 0.6842], ["O", 0.584, 0.3267, 0.8472], ["Hf", 0.5692, 0.4674, 0.875], ["O", 0.7248, 0.8577, 0.7305], ["O", 0.16, 0.8947, 0.9675], ["Hf", 0.6546, 0.1558, 0.9393], ["Hf", 0.0489, 0.2043, 0.6743], ["Hf", 0.2946, 0.7546, 0.7113], ["O", 0.7979, 0.6167, 0.6359], ["O", 0.8783, 0.5036, 0.6819], ["O", 0.9607, 0.1164, 0.7931], ["O", 0.8057, 0.6167, 0.9588], ["O", 0.1712, 0.3386, 0.958], ["O", 0.4866, 0.3449, 0.9086], ["Hf", 0.6571, 0.6467, 0.9352], ["P", 0.0184, 0.5523, 0.8718], ["Hf", 0.7373, 0.031, 0.7145], ["O", 0.8997, 0.8979, 0.6363], ["O", 0.0186, 0.5105, 0.6387], ["O", 0.6768, 0.8048, 0.9596], ["Hf", 0.781, 0.0965, 0.8024], ["O", 0.1552, 0.8954, 0.638], ["Hf", 0.3427, 0.3253, 0.9346], ["O", 0.1246, 0.0667, 0.6689], ["O", 0.4763, 0.3804, 0.7874], ["O", 0.2762, 0.871, 0.7409], ["O", 0.7574, 0.567, 0.9039], ["O", 0.518, 0.5996, 0.9031], ["O", 0.6554, 0.3175, 0.6411], ["O", 0.3242, 0.7228, 0.9642], ["O", 0.1945, 0.3046, 0.7033], ["P", 0.0186, 0.5231, 0.6711], ["O", 0.7121, 0.7537, 0.6737], ["O", 0.2158, 0.1028, 0.9162], ["O", 0.6888, 0.3304, 0.746], ["Hf", 0.3584, 0.5983, 0.8779], ["O", 0.0174, 0.6912, 0.8713], ["O", 0.6675, 0.8988, 0.8088], ["O", 0.8935, 0.4449, 0.8546], ["O", 0.664, 0.8773, 0.6353], ["O", 0.8824, 0.3171, 0.9439], ["O", 0.6715, 0.3314, 0.9594], ["O", 0.7171, 0.2909, 0.903], ["Hf", 0.3921, 0.2411, 0.8215], ["O", 0.2257, 0.3526, 0.8998], ["P", 0.5259, 0.9599, 0.8934], ["Hf", 0.7025, 0.4945, 0.6664], ["O", 0.4888, 0.494, 0.9596], ["O", 0.5373, 0.311, 0.6884], ["O", 0.4352, 0.8048, 0.8955], ["O", 0.8316, 0.0106, 0.6749], ["P", 0.1119, 0.1738, 0.7829], ["P", 0.2269, 0.0237, 0.6576], ["O", 0.364, 0.6355, 0.6388], ["O", 0.7509, 0.076, 0.9641], ["O", 0.6658, 0.006, 0.9108], ["O", 0.8107, 0.8218, 0.9124], ["Hf", 0.2954, 0.0003, 0.9394], ["O", 0.9949, 0.9579, 0.8678], ["O", 0.4114, 0.5481, 0.6841], ["O", 0.2045, 0.22, 0.8095], ["O", 0.4643, 0.0369, 0.9114], ["O", 0.9711, 0.157, 0.91], ["O", 0.7314, 0.1223, 0.7552], ["O", 0.1161, 0.0507, 0.7683], ["O", 0.9816, 0.1976, 0.6315], ["Hf", 0.8359, 0.9902, 0.9351], ["O", 0.4941, 0.8129, 0.7065], ["O", 0.9878, 0.4956, 0.9035], ["O", 0.2324, 0.5693, 0.9221], ["O", 0.8097, 0.1698, 0.8409], ["O", 0.3432, 0.1509, 0.6399], ["Hf", 0.1041, 0.3754, 0.7283], ["O", 0.4456, 0.7208, 0.8465], ["P", 0.3755, 0.5154, 0.6529], ["Hf", 0.2842, 0.0293, 0.7607], ["Hf", 0.0622, 0.3554, 0.9251], ["O", 0.5007, 0.0059, 0.6376], ["O", 0.7106, 0.6745, 0.8537], ["Hf", 0.5484, 0.3684, 0.7277], ["O", 0.6684, 0.5556, 0.7065], ["O", 0.1568, 0.5625, 0.8642], ["O", 0.1391, 0.6658, 0.6811], ["O", 0.9756, 0.0149, 0.9619], ["O", 0.3731, 0.0862, 0.7991], ["O", 0.4977, 0.4995, 0.6393], ["O", 0.7594, 0.2748, 0.7935], ["Hf", 0.8317, 0.4719, 0.9328], ["Hf", 0.525, 0.1388, 0.6665], ["O", 0.4274, 0.5832, 0.7942], ["P", 0.7815, 0.2836, 0.7608], ["Hf", 0.585, 0.7109, 0.8233], ["O", 0.9351, 0.1817, 0.7128], ["O", 0.313, 0.0035, 0.6811]]}, "definitions": "The barrier for holes is the channel's valence edge less the insulator's, and that for electrons is the insulator's conduction edge less the channel's. By our own rule, the glass's valence edge passes over one filled level for every 20 anions, which in oxides usually puts it 0.2 to 0.7 eV under the highest, and with nitrogen can put it further. Its conduction edge passes over up to as many empty levels that are spread over fewer than ten atoms.", "run_times": ["r²SCAN and HSE06 on the channel's crystal (4 atoms): 11 s on 16 vCPUs (Intel Xeon).", "melt, quench and vibrations of the glass with PET-MAD, 6 runs (104 atoms): 1,582 to 1,997 s each on 4 vCPUs (AMD EPYC).", "r²SCAN relaxation of the glass in the DFT code, 6 runs (104 atoms): 281 to 667 s each on 16 vCPUs (AMD EPYC, Intel Xeon).", "levels of the glass in the DFT code, once with HSE06 and twice with dielectric-dependent PBE0, 6 runs (104 atoms): 395 to 1,050 s each on 16 vCPUs (AMD EPYC, Intel Xeon).", "melt and quench of the insulator on the channel with PET-MAD, 10 runs (284 atoms): 604 to 2,083 s each on 16 vCPUs (AMD EPYC, Intel Xeon).", "r²SCAN relaxation of the stack in the DFT code, 10 runs (374 atoms): 382 to 933 s each on 16 vCPUs (AMD EPYC, Intel Xeon)."]}